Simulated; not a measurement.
{"material": "amorphous Ge₃₄S₃₆Te₃₀", "family": "selector and phase-change alloys", "design": {"base": "Ge", "second": "Te", "second_percent": 30, "third": "S", "third_percent": 36, "fourth": null, "fourth_percent": 0}, "nominal_atomic_percent": {"Ge": 34.0, "S": 36.0, "Te": 30.0}, "method": "One cell of this glass, which learned potentials quenched from the melt and DFT then relaxed. One cell's values scatter about the glass's. The melts were cooled under a load, which was chosen to bring six trial glasses near their measured densities. So fast a quench leaves more disorder than a real glass has, and the composition may really crystallise or unmix. VASP then calculated the cells in r²SCAN+rVV10 at one k-point, without spin. A cell counts as relaxed if no force is over 0.15 eV/Å. A learned potential proposes how the ions follow a strain or a field, and directions in which it slides are pinned. That can leave one cell's modulus a fifth too high. The moduli are Voigt's averages, an upper bound. Neighbours are counted within 0.4 Å of the sum of their covalent radii but not across four-membered rings, and their means are over the atoms. The mean bond length averages each kind of bond's median. The formation energy is from the elements' crystals and molecules, whose runs had their own cutoff and k-meshes, with no correction. The electrons' responses are plain r²SCAN's. The spectrum is of independent electrons on a finer mesh, with the empty bands raised by HSE06's shift. Tauc's line is fitted where α is 100,000 to 400,000 per cm. The index is at 1550 nm, from that spectrum alone. The index leaves out the defects' absorption, below the Tauc gap or under 0.25 eV in r²SCAN. A nearly gapless cell's index can be a fifth from the others'.", "check_against_measurements": {"summary": "Against measurements on chalcogenide films and glasses, this method's mean error, and its root-mean-square error in a change, were: density 3% low and 4% (32 cases, and 1 with no value); Young's modulus 14% low and 20% (32 cases); index 7% high and 11% (18 cases); dielectric constant κ 4% high and 24% (8 cases, and 2 with no value); Tauc gap 22% low and 29% (27 cases). Over amorphous materials of all sorts, they were 1% high and 2% for 50 bond lengths, and 1% high and 13% for 53 coordination numbers. Between like materials the Tauc gap did no better than predicting no change. There were too few cases to judge dielectric constant κ. No formation energy or thermal conductivity was compared.", "properties": {"density": {"bar": "met", "least_change_taken_as_resolved": "10%"}, "Young's modulus": {"bar": "missed, with an error in a change of 20%, against a bar of 13% and 44% for predicting no change", "least_change_taken_as_resolved": "22%"}, "refractive index": {"bar": "missed, with an error in a change of 11%, against a bar of 3.5% and 22% for predicting no change", "least_change_taken_as_resolved": "13%"}, "mean bond length": {"bar": "missed, with an error in a change of 2.7% among films, against a bar of 2% and 22% for predicting no change", "least_change_taken_as_resolved": "4%"}, "mean coordination number": {"bar": "missed, with an error in a change of 13% (15% among films), against a bar of 10% and 69% for predicting no change", "least_change_taken_as_resolved": "17%"}}, "failed": {"Tauc gap, between like materials": "an error in a change of 29%, against a bar of 9% and 24% for predicting no change"}}, "atoms_in_the_cell": {"Ge": 34, "S": 36, "Te": 30}, "density_g_per_cm3": 4.149, "youngs_modulus_gpa": 21.722, "mean_coordination": 2.7, "mean_bond_length_angstrom": 2.431, "formation_energy_ev_per_atom": -0.124, "static_dielectric_constant": 13.084, "refractive_index": 3.046, "tauc_gap_ev": 0.969, "bulk_modulus_gpa": 15.507, "shear_modulus_gpa": 8.575, "electronic_dielectric_constant": 8.523, "hse06_gap_between_levels_at_gamma_ev": 1.169, "failures": [], "structure_from_the_learned_potential": {"cubic_cell_side_angstrom": 14.291, "positions_angstrom": {"Ge": [[13.157, 9.116, 6.991], [3.971, 8.321, 2.71], [3.256, 0.633, 14.223], [4.325, 7.609, 13.002], [1.592, 6.241, 10.877], [11.463, 5.007, 8.402], [8.046, 7.434, 8.83], [12.902, 13.677, 10.407], [1.433, 3.4, 4.972], [7.886, 1.298, 9.787], [0.784, 12.788, 12.986], [1.099, 12.134, 5.028], [2.582, 7.726, 6.545], [6.201, 7.227, 5.939], [6.288, 12.584, 9.678], [10.075, 6.123, 3.603], [7.208, 0.929, 3.034], [1.57, 12.0, 9.391], [4.545, 4.117, 6.598], [8.311, 4.49, 10.746], [4.856, 12.082, 1.875], [10.215, 14.003, 1.754], [11.015, 2.44, 10.635], [7.102, 10.072, 0.226], [12.186, 9.003, 1.933], [4.133, 11.65, 12.305], [3.363, 3.79, 12.919], [1.77, 5.767, 1.021], [4.237, 10.403, 7.575], [12.514, 11.946, 7.579], [12.735, 11.806, 0.929], [7.176, 4.201, 4.357], [13.777, 4.811, 5.661], [12.66, 7.235, 8.561]], "S": [[4.981, 12.956, 13.984], [13.865, 10.568, 8.703], [12.409, 11.18, 3.014], [6.312, 10.741, 8.43], [13.14, 9.859, 14.277], [9.267, 4.577, 4.989], [4.329, 13.139, 10.619], [1.912, 0.243, 12.33], [10.888, 12.736, 0.06], [11.252, 13.02, 9.046], [6.361, 2.945, 6.011], [3.306, 4.586, 4.796], [6.743, 11.019, 2.303], [12.169, 0.965, 11.798], [7.906, 12.175, 11.129], [9.868, 1.811, 8.822], [13.298, 12.024, 11.834], [5.161, 6.067, 7.568], [0.199, 13.188, 0.802], [0.47, 14.093, 9.321], [9.516, 3.187, 12.128], [8.244, 7.773, 6.531], [9.164, 5.215, 8.716], [12.351, 4.168, 10.28], [11.336, 10.374, 6.488], [6.053, 6.1, 4.012], [13.62, 13.178, 6.137], [3.517, 4.407, 0.807], [4.627, 1.981, 12.876], [2.003, 7.066, 2.8], [6.665, 3.182, 9.983], [2.067, 10.965, 12.659], [6.971, 3.121, 2.43], [2.92, 8.917, 8.553], [8.09, 0.096, 1.166], [6.792, 0.011, 8.339]], "Te": [[3.409, 2.804, 8.486], [10.209, 8.933, 9.361], [2.743, 10.606, 2.059], [13.222, 0.866, 3.703], [9.039, 8.553, 3.658], [4.728, 5.541, 11.483], [9.486, 8.943, 0.974], [12.008, 3.18, 6.593], [0.707, 9.401, 5.189], [0.673, 5.887, 7.785], [4.79, 14.231, 3.343], [13.923, 4.269, 1.293], [8.7, 0.604, 5.109], [1.291, 2.008, 2.75], [1.422, 1.7, 6.925], [12.491, 6.771, 4.452], [2.996, 12.648, 7.079], [8.145, 0.119, 12.061], [5.827, 7.576, 0.794], [4.913, 9.415, 5.242], [11.367, 2.063, 2.028], [7.815, 6.579, 12.169], [12.161, 6.196, 0.083], [10.256, 12.816, 4.071], [9.93, 5.096, 1.197], [1.043, 3.767, 11.792], [13.562, 7.739, 10.921], [5.209, 9.466, 11.43], [1.723, 7.585, 13.383], [10.453, 7.542, 11.771]]}}, "structure_relaxed_by_dft": {"cubic_cell_side_angstrom": 14.394, "positions_angstrom": {"Ge": [[13.275, 9.172, 6.988], [4.005, 8.335, 2.764], [3.24, 0.553, 14.302], [4.338, 7.576, 13.085], [1.526, 6.194, 10.951], [11.556, 5.072, 8.463], [8.126, 7.429, 8.89], [13.032, 13.731, 10.464], [1.439, 3.461, 4.985], [7.987, 1.291, 9.882], [0.775, 12.857, 13.074], [1.171, 12.25, 5.103], [2.646, 7.812, 6.53], [6.249, 7.285, 5.985], [6.317, 12.669, 9.848], [10.134, 6.215, 3.602], [7.189, 0.956, 3.059], [1.603, 12.05, 9.507], [4.585, 4.169, 6.62], [8.434, 4.512, 10.838], [4.828, 12.164, 1.897], [10.259, 14.178, 1.83], [11.142, 2.425, 10.636], [7.029, 10.095, 0.27], [12.204, 9.21, 1.987], [4.132, 11.701, 12.418], [3.358, 3.757, 13.02], [1.733, 5.769, 1.014], [4.328, 10.451, 7.65], [12.665, 12.02, 7.608], [12.847, 11.987, 0.98], [7.234, 4.25, 4.396], [13.898, 4.941, 5.623], [12.789, 7.278, 8.563]], "S": [[5.0, 13.003, 14.095], [14.015, 10.621, 8.708], [12.528, 11.361, 3.071], [6.363, 10.82, 8.582], [13.243, 10.013, 0.053], [9.342, 4.634, 4.997], [4.326, 13.209, 10.733], [1.928, 0.177, 12.368], [11.0, 12.934, 0.118], [11.388, 13.083, 9.083], [6.443, 3.022, 6.098], [3.348, 4.62, 4.798], [6.706, 11.093, 2.341], [12.262, 0.931, 11.829], [7.92, 12.306, 11.348], [9.964, 1.778, 8.851], [13.389, 12.082, 11.93], [5.188, 6.136, 7.608], [0.23, 13.34, 0.794], [0.485, 14.138, 9.35], [9.711, 3.224, 12.174], [8.3, 7.848, 6.594], [9.242, 5.162, 8.762], [12.537, 4.099, 10.239], [11.473, 10.469, 6.489], [6.087, 6.149, 4.046], [13.763, 13.274, 6.159], [3.46, 4.375, 0.817], [4.631, 1.956, 13.03], [2.001, 7.091, 2.771], [6.766, 3.184, 10.108], [2.064, 11.014, 12.796], [6.955, 3.158, 2.471], [2.956, 8.961, 8.577], [8.106, 0.074, 1.217], [6.845, 14.374, 8.484]], "Te": [[3.326, 3.016, 8.553], [10.35, 8.87, 9.423], [2.754, 10.635, 2.048], [13.184, 0.908, 3.742], [9.056, 8.631, 3.688], [4.823, 5.448, 11.637], [9.505, 9.112, 1.015], [12.104, 3.333, 6.573], [0.741, 9.507, 5.18], [0.725, 5.967, 7.758], [4.74, 14.362, 3.305], [13.955, 4.317, 1.207], [8.696, 0.677, 5.135], [1.222, 1.973, 2.842], [1.519, 1.736, 6.923], [12.579, 6.899, 4.398], [3.061, 12.703, 7.21], [8.184, 0.169, 12.195], [5.803, 7.529, 0.824], [4.959, 9.503, 5.291], [11.314, 2.166, 2.118], [7.987, 6.619, 12.266], [12.283, 6.357, 0.127], [10.31, 13.005, 4.164], [9.98, 5.277, 1.163], [1.058, 3.67, 11.884], [13.737, 7.892, 10.904], [5.215, 9.502, 11.558], [1.72, 7.578, 13.465], [10.677, 7.32, 11.769]]}}, "run_times": ["melt and quench on a learned NEP in LAMMPS, and an anneal on PET-MAD-S 1.6, 6 runs (100 atoms): 835 to 853 s each on 4 vCPUs (AMD EPYC).", "r²SCAN+rVV10 relaxation in VASP, 6 runs (100 atoms): 442 to 1,510 s each on 16 vCPUs (AMD EPYC, Intel Xeon).", "r²SCAN response to a field in VASP, 3 runs (100 atoms): 3,059 to 3,227 s each on 16 vCPUs (AMD EPYC).", "r²SCAN+rVV10 force constants in VASP, 3 runs (100 atoms): 547 to 999 s each on 16 vCPUs (AMD EPYC).", "r²SCAN+rVV10 elastic constants in VASP, 6 runs (100 atoms): 777 to 1,529 s each on 16 vCPUs (AMD EPYC, Intel Xeon).", "HSE06 levels in VASP, 4 runs (100 atoms): 144 to 217 s each on 16 vCPUs (AMD EPYC, Intel Xeon).", "r²SCAN optical spectrum in VASP, 4 runs (100 atoms): 581 to 873 s each on 16 vCPUs (AMD EPYC).", "r²SCAN response to a field in VASP, with no result: 4,694 s on 16 vCPUs (AMD EPYC)."]}